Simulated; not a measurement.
{"series": "A molecule breaks one of a surface atom's bonds (the etchant: HF; the proton's relay: NH₃; the atom's end groups: F₃; the atom's bonds to the solid: 1; the earlier steps: 1 × HF; the kind of bond: one to the solid)", "what_changes": "the surface and its site", "about": "These values are gathered from the members' own records, and the series may have further members that aren't given here. A pair of members is compared in the methods that have both. The methods disagree on it if two put it in opposite orders, each by more than any stated margin, and it's otherwise too close to tell if one is within that margin. Signs are counted likewise. A percentage is null where the mean size is within the margin. Agreement between methods doesn't show that they're right.", "quantities": [{"quantity": "the adsorption energy, in eV", "methods_and_checks": ["Plane-wave PAW DFT on slabs in VASP 6.6.1, with no zero-point terms. A learned potential proposed the structures, r²SCAN+rVV10 converged them, and any other method is a single point on those. Where 17 saddles from the same search were set against experiments, mostly for small molecules on silicon and metals, r²SCAN+rVV10's energy from the gas was off by 0.38 eV on average (70% of their mean size), and too low in 16. Against seven measured activation energies of eliminations from silanes, halodisilanes and germanes in the gas, r²SCAN+rVV10 with zero-point terms was off by 0.18 eV on average (8%), and missed our mark on the changes between like reactions (0.28 eV off, or about 100% of their mean size). On those molecules ωB97M-V (7%) and CCSD(T) (5%) met our marks. The highest step of one atom's removal didn't predict the measured activation energies of eight whole etches of Si and SiO₂, and missed our mark. Three of those, all by halogens or their atoms, had a stage for which no path to a stable product was found, and the other five were off by 0.8 eV on average (about 80%). These checks, and any counts of repeated searches, are from calculations in our DFT code, another code. The quickest 26 of 28 steps that were searched afresh in both codes had the same sort of outcome, though in one a search found only a part of the path. Their r²SCAN+rVV10 barriers and other energies differed by a mean 0.018 eV (under 2%), and by at most 0.05 eV but for two reaction energies (0.13 and 0.28 eV), whose searches probably found different products. The other 2 weren't compared. RPBE has no dispersion term, so can put a state that dispersion binds, as it does a large adsorbed molecule, far too high. The methods' agreement is therefore also counted without it. A value “on a cluster” is a hybrid's on the slab, corrected to the named method on a cluster that is cut from it, and so isn't independent of that hybrid's."], "members": [{"member": "amorphous SiO₂ with 4.1 F per nm²; site 2; (*O)SiF₃; bond to *O (a back bond)", "note": "Its own record lists a doubt. Its path starts with one bond already parted, for which no saddle was located.", "r²SCAN+rVV10": -1.44, "CCSD(T) on a cluster": -1.04, "HSE06-D3(BJ)": -1.2, "rev-vdW-DF2": -1.25, "RPBE": -0.44, "ωB97M-V on a cluster": -1.14}, {"member": "α-quartz SiO₂(0001) with 9.7 F per nm²; site 1; (*O)SiF₃; bond to *O (a back bond)", "note": "Its own record lists a doubt.", "r²SCAN+rVV10": -0.94, "CCSD(T) on a cluster": -0.67, "HSE06-D3(BJ)": -0.79, "rev-vdW-DF2": -0.84, "RPBE": -0.41, "ωB97M-V on a cluster": -0.77}], "agreement": {"margin": 0.03, "all methods but CCSD(T) on a cluster and RPBE and ωB97M-V on a cluster": {"on_each_member's_sign": {"agree": 2, "disagree": 0}, "on_each_pair's_order": {"agree": 1, "disagree": 0}}, "all methods": {"on_each_member's_sign": {"agree": 2, "disagree": 0}, "on_each_pair's_order": {"agree": 0, "disagree": 0, "too_close_to_tell": 1}}, "HSE06-D3(BJ) against r²SCAN+rVV10": {"on_each_member's_sign": {"agree": 2, "disagree": 0}, "on_each_pair's_order": {"agree": 1, "disagree": 0}, "mean_difference": 0.195, "mean_absolute_difference_as_percent_of_the_mean_size": 16.4, "mean_absolute_difference_in_changes_between_members_as_percent_of_their_mean_size": 18.0}, "rev-vdW-DF2 against r²SCAN+rVV10": {"on_each_member's_sign": {"agree": 2, "disagree": 0}, "on_each_pair's_order": {"agree": 1, "disagree": 0}, "mean_difference": 0.145, "mean_absolute_difference_as_percent_of_the_mean_size": 12.2, "mean_absolute_difference_in_changes_between_members_as_percent_of_their_mean_size": 18.0}, "CCSD(T) on a cluster against r²SCAN+rVV10": {"on_each_member's_sign": {"agree": 2, "disagree": 0}, "on_each_pair's_order": {"agree": 1, "disagree": 0}, "mean_difference": 0.335, "mean_absolute_difference_as_percent_of_the_mean_size": 28.2, "mean_absolute_difference_in_changes_between_members_as_percent_of_their_mean_size": 26.0}, "RPBE against r²SCAN+rVV10": {"on_each_member's_sign": {"agree": 2, "disagree": 0}, "on_each_pair's_order": {"agree": 0, "disagree": 0, "too_close_to_tell": 1}, "mean_difference": 0.765, "mean_absolute_difference_as_percent_of_the_mean_size": 64.3, "mean_absolute_difference_in_changes_between_members_as_percent_of_their_mean_size": 94.0}, "ωB97M-V on a cluster against r²SCAN+rVV10": {"on_each_member's_sign": {"agree": 2, "disagree": 0}, "on_each_pair's_order": {"agree": 1, "disagree": 0}, "mean_difference": 0.235, "mean_absolute_difference_as_percent_of_the_mean_size": 19.7, "mean_absolute_difference_in_changes_between_members_as_percent_of_their_mean_size": 26.0}}}, {"quantity": "the reaction energy, in eV", "methods_and_checks": ["Plane-wave PAW DFT on slabs in VASP 6.6.1, with no zero-point terms. A learned potential proposed the structures, r²SCAN+rVV10 converged them, and any other method is a single point on those. Where 17 saddles from the same search were set against experiments, mostly for small molecules on silicon and metals, r²SCAN+rVV10's energy from the gas was off by 0.38 eV on average (70% of their mean size), and too low in 16. Against seven measured activation energies of eliminations from silanes, halodisilanes and germanes in the gas, r²SCAN+rVV10 with zero-point terms was off by 0.18 eV on average (8%), and missed our mark on the changes between like reactions (0.28 eV off, or about 100% of their mean size). On those molecules ωB97M-V (7%) and CCSD(T) (5%) met our marks. The highest step of one atom's removal didn't predict the measured activation energies of eight whole etches of Si and SiO₂, and missed our mark. Three of those, all by halogens or their atoms, had a stage for which no path to a stable product was found, and the other five were off by 0.8 eV on average (about 80%). These checks, and any counts of repeated searches, are from calculations in our DFT code, another code. The quickest 26 of 28 steps that were searched afresh in both codes had the same sort of outcome, though in one a search found only a part of the path. Their r²SCAN+rVV10 barriers and other energies differed by a mean 0.018 eV (under 2%), and by at most 0.05 eV but for two reaction energies (0.13 and 0.28 eV), whose searches probably found different products. The other 2 weren't compared. RPBE has no dispersion term, so can put a state that dispersion binds, as it does a large adsorbed molecule, far too high. The methods' agreement is therefore also counted without it. A value “on a cluster” is a hybrid's on the slab, corrected to the named method on a cluster that is cut from it, and so isn't independent of that hybrid's."], "members": [{"member": "amorphous SiO₂ with 4.1 F per nm²; site 2; (*O)SiF₃; bond to *O (a back bond)", "note": "Its own record lists a doubt. It's to the lowest product found. The path's own is -0.20 eV in r²SCAN+rVV10.", "r²SCAN+rVV10": -0.27, "HSE06-D3(BJ)": -0.23, "rev-vdW-DF2": -0.3, "RPBE": -0.63}, {"member": "α-quartz SiO₂(0001) with 9.7 F per nm²; site 1; (*O)SiF₃; bond to *O (a back bond)", "note": "Its own record lists a doubt.", "r²SCAN+rVV10": -0.09, "CCSD(T) on a cluster": -0.09, "HSE06-D3(BJ)": -0.09, "rev-vdW-DF2": -0.19, "RPBE": -0.73, "ωB97M-V on a cluster": -0.08}], "agreement": {"margin": 0.03, "all methods but RPBE and CCSD(T) on a cluster and ωB97M-V on a cluster": {"on_each_member's_sign": {"agree": 2, "disagree": 0}, "on_each_pair's_order": {"agree": 1, "disagree": 0}}, "all methods": {"on_each_member's_sign": {"agree": 2, "disagree": 0}, "on_each_pair's_order": {"agree": 0, "disagree": 1}}, "HSE06-D3(BJ) against r²SCAN+rVV10": {"on_each_member's_sign": {"agree": 2, "disagree": 0}, "on_each_pair's_order": {"agree": 1, "disagree": 0}, "mean_difference": 0.02, "mean_absolute_difference_as_percent_of_the_mean_size": 11.1, "mean_absolute_difference_in_changes_between_members_as_percent_of_their_mean_size": 22.2}, "rev-vdW-DF2 against r²SCAN+rVV10": {"on_each_member's_sign": {"agree": 2, "disagree": 0}, "on_each_pair's_order": {"agree": 1, "disagree": 0}, "mean_difference": -0.065, "mean_absolute_difference_as_percent_of_the_mean_size": 36.1, "mean_absolute_difference_in_changes_between_members_as_percent_of_their_mean_size": 38.9}, "RPBE against r²SCAN+rVV10": {"on_each_member's_sign": {"agree": 2, "disagree": 0}, "on_each_pair's_order": {"agree": 0, "disagree": 1}, "mean_difference": -0.5, "mean_absolute_difference_as_percent_of_the_mean_size": 277.8, "mean_absolute_difference_in_changes_between_members_as_percent_of_their_mean_size": 155.6}}}]}